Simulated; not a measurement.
{"formula": "Bi2Sn2Se5", "space_group": "P-3m1", "property": "spin–orbit splittings at the band edges", "method": {"name": "r²SCAN with spin–orbit coupling", "program": "dft", "known_error": "In our tests on 11 semiconductors with no atom heavier than tellurium, r²SCAN's split-off energies were typically 5% under the measured ones (in Carrier and Wei, arXiv:cond-mat/0403409), while its gaps are usually too narrow, and its spin splittings have had only one test against measurement (Sakano et al., arXiv:1205.3005)."}, "notes": ["The bands, and so the gap, were made self-consistent with spin–orbit coupling, with no atom moved.", "The remaining notes are on the crystal's structure and ground state.", "Without spin–orbit coupling, the gap in r²SCAN+rVV10 of a compound of Pb, Bi or Po can be far wider than the real one, as it is in PbTe and Bi₂Te₃.", "With spin–orbit coupling a gap in r²SCAN+rVV10 is usually too narrow, so it needn't be nearer the real one than the gap without."], "values": {"r²SCAN_gap_without_the_coupling_eV": 0.46, "r²SCAN_gap_with_the_coupling_eV": 0.0}, "structure": {"cell": {"a": 4.182, "c": 16.697}, "sites": [["Bi", "2c", 0, 0, 0.3261], ["Sn", "2d", "1/3", "2/3", 0.1061], ["Se", "1a", 0, 0, 0], ["Se", "2d", "1/3", "2/3", 0.4173], ["Se", "2d", "1/3", "2/3", 0.7904]], "relaxed_in": "r²SCAN+rVV10", "starting_structure": "a calculated one, made by putting other elements into a structure from the Materials Project or the Crystallography Open Database and relaxing it with the learned potential PET-OMat"}, "ground_state": {"method": "r²SCAN+rVV10", "program": "dft", "energy_above_hull_meV_per_atom": 18, "magnetic_order": "none"}, "notes_on_the_results": {"notes": ["With the coupling any gap is under 0.05 eV in this functional, so there are no band edges to tell of.", "HSE06 with the coupling keeps a gap, of 0.13 eV."]}, "run_times": {"this_property": ["r²SCAN single point, 2 runs (9 atoms): 7 s (36 k-points) and 12 s (225 k-points) on 4 vCPUs (AMD EPYC).", "r²SCAN single point with band energies (9 atoms, 144 k-points, bands at 95 k-points): 14 s on 16 vCPUs (AMD EPYC).", "r²SCAN single point with band energies (9 atoms, 144 k-points, bands at 46 k-points): 19 s on 4 vCPUs (AMD EPYC).", "r²SCAN+SOC single point with band energies (9 atoms, 98 k-points, with a search for the band edges over many further k-points): 16 s on 16 vCPUs (AMD EPYC).", "Together these used 11 vCPU-minutes."]}}